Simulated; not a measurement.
{"material": "amorphous ZrO₂ on monolayer WSe₂", "family": "amorphous insulators on monolayer channels", "design": {"channel": "WSe2", "host": "Zr", "guest": null, "share": 0.2, "nitrogen": 0}, "what": "one periodic stack of amorphous ZrO₂ and monolayer WSe₂, with two interfaces", "formula": "W12Zr39H8O82Se24", "method": "A stack is periodic, with one perfect trigonal prismatic sheet of 12 formula units between the two faces of a film of the insulator. The film was melted and quenched alone by the learned potential PET-MAD, with every mass set to 25 u, and four hydrogens on each face, which extra anions balance (two H₂O in an oxide). Restraints kept it within 21 Å, the anions apart, and each hydrogen on an anion near its face. That potential, with D3's dispersion, laid the sheet on the film and set the stack's height. Then r²SCAN+rVV10 relaxed its atoms for up to about eight steps at Γ, and r²SCAN at one other k-point lined up the sheet and the film's middle by the potentials at their atoms. The insulator's edges are medians over 6 cells of the glass alone, which PET-MAD quenched and r²SCAN relaxed. They are from PBE0 with 1/ε∞ of exact exchange, in one snapshot of PET-MAD's zero-point and 300 K vibrations. The sheet is cut from the 2H crystal, as r²SCAN+rVV10 relaxes that. Its edges are the free sheet's in HSE06, each moved as spin–orbit coupling moves r²SCAN's. The code is our DFT code, but for the crystal, the spin–orbit shifts and the glass's ε∞, which are VASP's.", "check_against_measurements": {"summary": "This method failed its check, against 20 barriers for holes by photoemission on MoS₂ and WS₂ of one or more layers. A change of insulator was 1.31 eV off (root mean square), where 0.5 was allowed and predicting no change gives 1.28. The values were 1.0 eV off, and the worst, one each of TiO₂ and ZnO, 2.5 eV. Three changes of channel on silica were 0.95 eV off, against 0.57. Six conduction edges by internal photoemission were from 0.4 eV too low to 1.4 eV too high. These figures are from before hydrogen was tethered to the anions in the melt. The channel's gap, which the barrier for electrons subtracts, is unchecked, as are the density, the permittivity and the bonds.", "properties": {}}, "caveats": ["The barriers rest on the dipoles of the film's faces, which the potential and the assumed amount of hydrogen set, and the standard errors leave that out. The potential feels no long-range field, and nothing keeps a film unpolarised. So a stack's barriers are for the film's middle, between faces whose own can differ by 2 eV. An insulator that is grown on a sheet may meet it quite differently, and its screening of the sheet's gap isn't included.", "A stack has a gap if r²SCAN gives it over 0.3 eV at its one k-point. The others are averaged in, and the mean is unsound if they are the majority.", "By our own rule, a cell is partly crystallised if its cations' strongest Bragg peak is over half a perfect crystal's. Glassy ones have 0.15 to 0.4 of it, and some lie between.", "The hybrid's gaps of these glasses can miss those of real films by about 2 eV either way. Silica's is 9.9 eV against a measured 8.9 (Afanas'ev and Stesmans, 2000).", "The quick quench leaves defects in some films, such as molecules of water, or silicon with under four anions."], "this_stack": {"electron_barrier_ev": 0.938, "hole_barrier_ev": 2.747, "r2scan_gap_at_one_k_point_ev": 2.268}, "mean_of_all_stacks": {"electron_barrier_ev": 1.111, "hole_barrier_ev": 2.574, "percent_with_a_gap": 100.0}, "partly_crystallised": false, "strongest_bragg_peak_of_the_cations": 0.311, "closest_pair_across_without_hydrogen": {"atoms": "Se–O", "angstrom": 3.0}, "hydrogens_on_no_anion": 0, "quench_ps": 13.8, "structure_from_learned_potential": {"lattice_angstrom": [[11.424, 0.0, 0.0], [-5.712, 9.894, 0.0], [0.0, 0.0, 25.364]], "sites_fractional": [["W", 0.1632, 0.6684, 0.0614], ["Se", 0.8287, 0.3353, 0.9955], ["Se", 0.8277, 0.333, 0.1264], ["W", 0.3286, 0.0008, 0.0619], ["Se", 0.9962, 0.669, 0.9969], ["Se", 0.9965, 0.667, 0.1277], ["W", 0.1613, 0.1674, 0.0622], ["Se", 0.8296, 0.8347, 0.9967], ["Se", 0.8285, 0.8356, 0.1282], ["W", 0.3295, 0.5017, 0.0615], ["Se", 0.9958, 0.1676, 0.9959], ["Se", 0.9948, 0.169, 0.1272], ["W", 0.4962, 0.8346, 0.0613], ["Se", 0.1628, 0.5014, 0.9958], ["Se", 0.1618, 0.501, 0.1261], ["W", 0.4947, 0.334, 0.0622], ["Se", 0.1606, 0.9997, 0.9973], ["Se", 0.1626, 0.0016, 0.1279], ["W", 0.6624, 0.6697, 0.0624], ["Se", 0.3281, 0.3334, 0.9968], ["Se", 0.3283, 0.3351, 0.1275], ["W", 0.8287, 0.0013, 0.0617], ["Se", 0.4962, 0.6676, 0.9959], ["Se", 0.4945, 0.668, 0.1275], ["W", 0.6616, 0.1674, 0.061], ["Se", 0.3293, 0.8351, 0.9959], ["Se", 0.3296, 0.8344, 0.127], ["W", 0.83, 0.5011, 0.0622], ["Se", 0.4944, 0.1676, 0.9963], ["Se", 0.4958, 0.1677, 0.1273], ["W", 0.995, 0.8345, 0.0629], ["Se", 0.664, 0.503, 0.9981], ["Se", 0.6622, 0.5012, 0.1274], ["W", 0.9947, 0.3343, 0.061], ["Se", 0.6629, 0.0014, 0.9955], ["Se", 0.6619, 0.0016, 0.1271], ["O", 0.8923, 0.1046, 0.4663], ["Zr", 0.9685, 0.8973, 0.3917], ["O", 0.9136, 0.1426, 0.7148], ["O", 0.5018, 0.1329, 0.6138], ["O", 0.0831, 0.8564, 0.3481], ["Zr", 0.0053, 0.8484, 0.6117], ["Zr", 0.2187, 0.9571, 0.7117], ["Zr", 0.8747, 0.7158, 0.8052], ["O", 0.5804, 0.5721, 0.4347], ["Zr", 0.1257, 0.3458, 0.8189], ["O", 0.2302, 0.7344, 0.5784], ["O", 0.4293, 0.6704, 0.3958], ["Zr", 0.887, 0.9455, 0.51], ["O", 0.0736, 0.0085, 0.4659], ["O", 0.5329, 0.8818, 0.4843], ["O", 0.7149, 0.1071, 0.6365], ["Zr", 0.6312, 0.7366, 0.3847], ["O", 0.3341, 0.1872, 0.5394], ["O", 0.6825, 0.6203, 0.8316], ["O", 0.3124, 0.4632, 0.8446], ["O", 0.7077, 0.8932, 0.6814], ["O", 0.0091, 0.3766, 0.8705], ["Zr", 0.6597, 0.2493, 0.6643], ["O", 0.7007, 0.2911, 0.8185], ["O", 0.4534, 0.7278, 0.693], ["Zr", 0.3201, 0.0727, 0.4646], ["O", 0.6418, 0.4775, 0.5241], ["O", 0.4451, 0.0451, 0.402], ["Zr", 0.8956, 0.4265, 0.8274], ["O", 0.2512, 0.5024, 0.2463], ["O", 0.2911, 0.2148, 0.4209], ["Zr", 0.6067, 0.0043, 0.543], ["O", 0.5932, 0.6024, 0.3255], ["Zr", 0.3567, 0.33, 0.7173], ["O", 0.079, 0.7851, 0.6773], ["Zr", 0.3015, 0.6648, 0.6373], ["O", 0.3442, 0.8961, 0.6748], ["O", 0.709, 0.215, 0.5281], ["O", 0.2426, 0.6389, 0.4681], ["O", 0.614, 0.9162, 0.3821], ["O", 0.8016, 0.8455, 0.7735], ["O", 0.2519, 0.7296, 0.3667], ["Zr", 0.7604, 0.581, 0.4589], ["O", 0.5869, 0.0955, 0.7269], ["O", 0.7127, 0.3294, 0.3231], ["O", 0.5161, 0.246, 0.4649], ["Zr", 0.6461, 0.698, 0.7145], ["O", 0.0101, 0.0253, 0.5781], ["O", 0.3349, 0.3202, 0.6411], ["Zr", 0.1998, 0.0619, 0.8228], ["O", 0.2484, 0.8683, 0.4573], ["O", 0.0466, 0.3576, 0.4335], ["O", 0.2004, 0.3677, 0.7359], ["O", 0.4944, 0.5207, 0.7493], ["O", 0.137, 0.2698, 0.5259], ["Zr", 0.216, 0.5352, 0.392], ["O", 0.9509, 0.6832, 0.4819], ["O", 0.8967, 0.5722, 0.2894], ["O", 0.7689, 0.9826, 0.5611], ["O", 0.8941, 0.6314, 0.6207], ["O", 0.0595, 0.8951, 0.7681], ["O", 0.0165, 0.0963, 0.3797], ["O", 0.5096, 0.368, 0.8919], ["O", 0.399, 0.2762, 0.7991], ["Zr", 0.5255, 0.1913, 0.7797], ["Zr", 0.9423, 0.5902, 0.6959], ["Zr", 0.8991, 0.3704, 0.2987], ["O", 0.0452, 0.2443, 0.6297], ["O", 0.2758, 0.4246, 0.3502], ["O", 0.019, 0.4756, 0.521], ["O", 0.123, 0.5575, 0.6762], ["Zr", 0.3244, 0.9488, 0.5942], ["Zr", 0.1996, 0.1995, 0.5892], ["O", 0.2936, 0.1147, 0.8903], ["Zr", 0.1981, 0.4738, 0.5181], ["O", 0.9546, 0.9452, 0.6718], ["O", 0.6612, 0.3834, 0.6113], ["O", 0.7491, 0.1872, 0.4138], ["Zr", 0.5543, 0.9343, 0.6781], ["O", 0.8853, 0.5829, 0.8695], ["O", 0.3359, 0.0163, 0.7832], ["Zr", 0.7112, 0.58, 0.5929], ["O", 0.1385, 0.8779, 0.5523], ["Zr", 0.4892, 0.4719, 0.8311], ["O", 0.9983, 0.3816, 0.7719], ["Zr", 0.6063, 0.236, 0.3963], ["Zr", 0.4144, 0.4203, 0.3966], ["Zr", 0.9611, 0.0114, 0.7473], ["O", 0.8113, 0.8844, 0.3506], ["Zr", 0.0363, 0.3502, 0.6946], ["Zr", 0.8173, 0.0682, 0.377], ["Zr", 0.1265, 0.7143, 0.5064], ["O", 0.8, 0.8095, 0.4497], ["O", 0.0725, 0.1451, 0.815], ["O", 0.0259, 0.8831, 0.8605], ["Zr", 0.8699, 0.0535, 0.6345], ["O", 0.8589, 0.3829, 0.6841], ["O", 0.9751, 0.3925, 0.2275], ["O", 0.2947, 0.5312, 0.5865], ["O", 0.051, 0.5012, 0.3445], ["O", 0.8216, 0.6482, 0.3815], ["O", 0.4343, 0.035, 0.5251], ["O", 0.9582, 0.5959, 0.7773], ["O", 0.7975, 0.6427, 0.7238], ["O", 0.8312, 0.7737, 0.5613], ["O", 0.6096, 0.6188, 0.6442], ["O", 0.8607, 0.1855, 0.3167], ["O", 0.5344, 0.2901, 0.7136], ["O", 0.2873, 0.4325, 0.4536], ["Zr", 0.5493, 0.2618, 0.5456], ["Zr", 0.1153, 0.2144, 0.4438], ["Zr", 0.7159, 0.521, 0.3255], ["O", 0.7795, 0.414, 0.4419], ["O", 0.2057, 0.1275, 0.7323], ["Zr", 0.4185, 0.8476, 0.4186], ["O", 0.4824, 0.8792, 0.6014], ["O", 0.5479, 0.3684, 0.3671], ["O", 0.1885, 0.7394, 0.2513], ["O", 0.2149, 0.0263, 0.6346], ["Zr", 0.8695, 0.3159, 0.4741], ["Zr", 0.0935, 0.7, 0.3196], ["H", 0.0714, 0.4203, 0.2286], ["H", 0.1363, 0.7137, 0.2192], ["H", 0.2682, 0.5935, 0.2511], ["H", 0.2709, 0.4752, 0.2802], ["H", 0.8299, 0.5687, 0.9], ["H", 0.577, 0.4068, 0.9191], ["H", 0.3744, 0.2029, 0.8972], ["H", 0.0162, 0.8795, 0.8983]]}, "structure_after_r2scan": {"lattice_angstrom": [[11.424, 0.0, 0.0], [-5.712, 9.894, 0.0], [0.0, 0.0, 25.364]], "sites_fractional": [["W", 0.1679, 0.6599, 0.0622], ["Se", 0.8333, 0.3269, 0.9959], ["Se", 0.8318, 0.3235, 0.1278], ["W", 0.3331, 0.9926, 0.0623], ["Se", 0.0007, 0.6601, 0.9973], ["Se", 0.0012, 0.6587, 0.1288], ["W", 0.1662, 0.1593, 0.0628], ["Se", 0.8342, 0.8264, 0.997], ["Se", 0.8332, 0.8274, 0.129], ["W", 0.3341, 0.493, 0.0621], ["Se", 0.0007, 0.1597, 0.9962], ["Se", 0.9999, 0.1607, 0.1284], ["W", 0.5003, 0.8259, 0.0619], ["Se", 0.1674, 0.4932, 0.996], ["Se", 0.1673, 0.4926, 0.1273], ["W", 0.4991, 0.3254, 0.0625], ["Se", 0.1643, 0.9909, 0.9974], ["Se", 0.1673, 0.9931, 0.1289], ["W", 0.667, 0.6611, 0.0631], ["Se", 0.3322, 0.3252, 0.9968], ["Se", 0.3332, 0.3265, 0.1285], ["W", 0.8342, 0.9936, 0.0624], ["Se", 0.5008, 0.6592, 0.9962], ["Se", 0.4993, 0.6598, 0.1285], ["W", 0.6661, 0.1596, 0.0616], ["Se", 0.3336, 0.8265, 0.9961], ["Se", 0.3348, 0.8267, 0.128], ["W", 0.8348, 0.4922, 0.0631], ["Se", 0.4988, 0.1593, 0.9962], ["Se", 0.5001, 0.1591, 0.128], ["W", 0.9995, 0.8256, 0.0636], ["Se", 0.6692, 0.4947, 0.9985], ["Se", 0.6668, 0.4927, 0.1285], ["W", 0.9996, 0.3262, 0.0619], ["Se", 0.6675, 0.9929, 0.9961], ["Se", 0.6665, 0.9933, 0.1277], ["O", 0.9138, 0.1344, 0.4841], ["Zr", 0.9574, 0.9042, 0.3899], ["O", 0.9127, 0.145, 0.7138], ["O", 0.4983, 0.1297, 0.6141], ["O", 0.0753, 0.8587, 0.35], ["Zr", 0.0009, 0.8488, 0.6123], ["Zr", 0.2183, 0.9577, 0.7113], ["Zr", 0.8776, 0.7196, 0.8051], ["O", 0.5811, 0.5943, 0.4423], ["Zr", 0.1289, 0.35, 0.8183], ["O", 0.2265, 0.7328, 0.5748], ["O", 0.422, 0.6694, 0.3946], ["Zr", 0.8858, 0.9505, 0.5108], ["O", 0.0714, 0.013, 0.462], ["O", 0.5304, 0.875, 0.4795], ["O", 0.7134, 0.1074, 0.6369], ["Zr", 0.6277, 0.7466, 0.3872], ["O", 0.3307, 0.1747, 0.5399], ["O", 0.6822, 0.6262, 0.8291], ["O", 0.3162, 0.4677, 0.8428], ["O", 0.7068, 0.8953, 0.682], ["O", 0.0133, 0.3821, 0.8694], ["Zr", 0.6595, 0.2502, 0.6637], ["O", 0.7041, 0.2978, 0.816], ["O", 0.4517, 0.7305, 0.6928], ["Zr", 0.3176, 0.0753, 0.463], ["O", 0.6317, 0.4681, 0.5233], ["O", 0.445, 0.0478, 0.4017], ["Zr", 0.8986, 0.4314, 0.8269], ["O", 0.261, 0.5172, 0.2512], ["O", 0.297, 0.2266, 0.4211], ["Zr", 0.597, 0.9911, 0.5404], ["O", 0.5648, 0.582, 0.334], ["Zr", 0.3584, 0.3323, 0.7168], ["O", 0.0772, 0.786, 0.6766], ["Zr", 0.3006, 0.6723, 0.6379], ["O", 0.3384, 0.8907, 0.6731], ["O", 0.7011, 0.2019, 0.5282], ["O", 0.232, 0.6405, 0.4667], ["O", 0.601, 0.9158, 0.3754], ["O", 0.8049, 0.8507, 0.7731], ["O", 0.2451, 0.7289, 0.3648], ["Zr", 0.7396, 0.5498, 0.4546], ["O", 0.5832, 0.0945, 0.7267], ["O", 0.6979, 0.3341, 0.324], ["O", 0.5152, 0.2365, 0.4665], ["Zr", 0.6497, 0.7007, 0.7152], ["O", 0.01, 0.0293, 0.5778], ["O", 0.3391, 0.3189, 0.6402], ["Zr", 0.2007, 0.0646, 0.8222], ["O", 0.2395, 0.8688, 0.4553], ["O", 0.0492, 0.3625, 0.4326], ["O", 0.2007, 0.3686, 0.7344], ["O", 0.4947, 0.5212, 0.7478], ["O", 0.1613, 0.2859, 0.5259], ["Zr", 0.2076, 0.5338, 0.3912], ["O", 0.9302, 0.6639, 0.4818], ["O", 0.8872, 0.5768, 0.2916], ["O", 0.758, 0.9705, 0.5627], ["O", 0.8905, 0.6323, 0.6208], ["O", 0.0593, 0.8977, 0.7667], ["O", 0.993, 0.1031, 0.3816], ["O", 0.5118, 0.3685, 0.8903], ["O", 0.4004, 0.2788, 0.7974], ["Zr", 0.526, 0.1928, 0.7796], ["Zr", 0.9426, 0.5913, 0.6954], ["Zr", 0.8898, 0.381, 0.2952], ["O", 0.0442, 0.2448, 0.6289], ["O", 0.2667, 0.4188, 0.353], ["O", 0.0181, 0.4625, 0.5244], ["O", 0.1201, 0.5594, 0.6756], ["Zr", 0.3193, 0.9482, 0.5926], ["Zr", 0.2003, 0.2012, 0.5892], ["O", 0.2936, 0.1217, 0.8895], ["Zr", 0.2069, 0.4857, 0.52], ["O", 0.9516, 0.9463, 0.6714], ["O", 0.6633, 0.383, 0.6101], ["O", 0.7581, 0.1789, 0.4113], ["Zr", 0.5537, 0.9363, 0.6778], ["O", 0.8813, 0.5851, 0.8684], ["O", 0.3352, 0.0179, 0.7827], ["Zr", 0.71, 0.5802, 0.5903], ["O", 0.1296, 0.8743, 0.5516], ["Zr", 0.492, 0.4749, 0.8302], ["O", 0.0009, 0.3855, 0.7711], ["Zr", 0.6176, 0.2364, 0.3993], ["Zr", 0.4216, 0.441, 0.3993], ["Zr", 0.9627, 0.0163, 0.7469], ["O", 0.8005, 0.8818, 0.3423], ["Zr", 0.0361, 0.3527, 0.6938], ["Zr", 0.801, 0.0649, 0.3601], ["Zr", 0.1156, 0.7149, 0.5047], ["O", 0.7957, 0.8462, 0.4445], ["O", 0.0737, 0.1486, 0.814], ["O", 0.0286, 0.8859, 0.8596], ["Zr", 0.867, 0.0542, 0.634], ["O", 0.8575, 0.3831, 0.6843], ["O", 0.9891, 0.43, 0.2284], ["O", 0.3006, 0.5383, 0.5889], ["O", 0.0388, 0.4991, 0.3436], ["O", 0.8115, 0.6613, 0.3831], ["O", 0.4289, 0.0236, 0.5243], ["O", 0.9613, 0.6, 0.7766], ["O", 0.8, 0.6467, 0.7248], ["O", 0.8311, 0.7759, 0.5603], ["O", 0.6171, 0.6213, 0.6448], ["O", 0.8362, 0.1848, 0.3015], ["O", 0.5341, 0.2903, 0.713], ["O", 0.2912, 0.4452, 0.4535], ["Zr", 0.5475, 0.2553, 0.546], ["Zr", 0.1182, 0.2242, 0.4436], ["Zr", 0.708, 0.5259, 0.3278], ["O", 0.7812, 0.396, 0.4448], ["O", 0.2063, 0.1287, 0.7321], ["Zr", 0.4078, 0.847, 0.4165], ["O", 0.4772, 0.8748, 0.6011], ["O", 0.5902, 0.4073, 0.3909], ["O", 0.1774, 0.7533, 0.2509], ["O", 0.2114, 0.0251, 0.6344], ["Zr", 0.8768, 0.2998, 0.4795], ["Zr", 0.0871, 0.7052, 0.3194], ["H", 0.0844, 0.4541, 0.2316], ["H", 0.131, 0.7047, 0.2192], ["H", 0.304, 0.6141, 0.2553], ["H", 0.2775, 0.4835, 0.2842], ["H", 0.8255, 0.5703, 0.8992], ["H", 0.5816, 0.3984, 0.9167], ["H", 0.3758, 0.2093, 0.8957], ["H", 0.0238, 0.8807, 0.8976]]}, "definitions": "The barrier for holes is the channel's valence edge less the insulator's, and that for electrons is the insulator's conduction edge less the channel's. By our own rule, the glass's valence edge passes over one filled level for every 20 anions, which in oxides usually puts it 0.2 to 0.7 eV under the highest, and with nitrogen can put it further. Its conduction edge passes over up to as many empty levels that are spread over fewer than ten atoms.", "run_times": ["r²SCAN and HSE06 on the channel in our DFT code, 2 runs (3 to 12 atoms): 24 to 45 s each on 16 vCPUs (AMD EPYC, Intel Xeon).", "melt, quench and vibrations of the glass with PET-MAD, 6 runs (99 atoms): 888 to 1,535 s each on 4 vCPUs (AMD EPYC, Intel Xeon).", "r²SCAN relaxation of the glass in our DFT code, 6 runs (99 atoms): 70 to 394 s each on 16 vCPUs (AMD EPYC, Intel Xeon).", "levels of the glass in our DFT code, once with HSE06 and twice with dielectric-dependent PBE0, 6 runs (99 atoms): 195 to 486 s each on 16 vCPUs (AMD EPYC, Intel Xeon).", "melt and quench of the film with PET-MAD, 16 runs (129 atoms): 1,413 to 2,103 s each on 4 vCPUs (AMD EPYC).", "relaxation of the sheet on the film with PET-MAD and D3, 16 runs (165 atoms): 220 to 717 s each on 4 vCPUs (AMD EPYC, Intel Xeon).", "r²SCAN+rVV10 relaxation of the stack in our DFT code, 16 runs (165 atoms): 67 to 213 s each on 16 vCPUs (AMD EPYC, Intel Xeon)."]}